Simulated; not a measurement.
{"formula": "Mn2F5", "space_group": "C2/c", "property": "Bader charges", "method": {"name": "r²SCAN+U (U = 1.7 eV on Mn), with Bader's analysis of the density", "program": "our DFT code", "known_error": "In our tests on over 100 crystals, our DFT code's and VASP's mean charges of an element differed by 0.01 e in the median, and by about 0.3 e at most, in perchlorates, where our DFT code's match a calculation with all the electrons."}, "notes": ["Sites are numbered by element in the order of the structure's list, and are given only where an element's atoms differ by 0.05 e or more.", "A Bader charge is not an oxidation state: in a salt it's usually smaller, and in an alloy it also counts how the atoms share the space.", "Our own script averages the atoms' charges, and gives any maximum of the density on a bond between two like atoms of a non-metal or metalloid to those atoms.", "Electrons between the atoms, as in an electride, count as an atom's unless the density has a maximum there.", "The remaining notes are on the crystal's structure and ground state.", "r²SCAN+U can choose the wrong magnetic order, or give one to a crystal that really has none."], "caution": "The crystal's structure or ground state is in some doubt; see the notes after the results.", "values": {"mean_charges_e": {"Mn": 1.89, "F": -0.76}, "charges_of_unlike_sites_e": {"F1": -0.82, "F2": -0.72, "F3": -0.76}, "mean_basin_volumes_Å3": {"Mn": 8.6, "F": 12.1}}, "structure": {"cell": {"a": 12.408, "b": 4.779, "c": 5.298, "beta": 98.05}, "sites": [["Mn", "8f", 0.123, 0.2219, 0.1005], ["F", "4e", 0, 0.9697, 0.25], ["F", "8f", 0.0966, 0.4424, 0.3951], ["F", "8f", 0.2056, 0.0646, 0.833]], "relaxed_in": "r²SCAN+U (U = 1.7 eV on Mn)", "starting_structure": "a calculated one from the Materials Project"}, "ground_state": {"method": "r²SCAN+U", "program": "our DFT code", "energy_above_hull_meV_per_atom": 47, "magnetic_order": "antiferromagnetic", "kind_of_order_is_decided_in_this_method": false}, "notes_on_the_results": {"notes": ["The remaining notes are on the crystal's structure and ground state.", "Started from a learned potential's guess instead, DFT relaxes the crystal into another form, with space group C2/c and 12.36 Å³ per atom, which is 14 meV per atom lower.", "The crystal lies 47 meV per atom above another structure of this formula, one from our own calculations in space group P-1.", "The magnetic order is undecided, since the lowest states are too close to rank with confidence.", "The crystal comes out as a metal with its U, which suits insulators: a U favours moments, and an order of charges or orbitals that would open a gap can be missed."]}, "run_times": {"this_property": ["Our DFT code, r²SCAN+U single point with Bader charges (28 atoms, 336 k-points, spin-polarised): 82 s on 16 vCPUs (AMD EPYC)."]}}